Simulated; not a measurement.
{"formula": "Y3Pd5", "space_group": "Cmcm", "property": "vacancy", "of": {"defect": "Pd vacancy", "site": ["Pd", "8g", 0.2221, 0.7806, 0.25], "charge": 0}, "method": {"name": "r²SCAN supercell, relaxed in a fixed cell", "program": "dft", "known_error": "In 25 pure metals the vacancy's energy was 0.3 eV from the measured one on average and up to 1.1 eV off; no alloy or metallic compound was checked, and of magnetic compounds only two oxides, whose O vacancies were 0.3 and 0.9 eV too high."}, "notes": ["It is in a supercell of 64 atoms that repeats every 11.6 Å.", "In the compound the chemical potential of Pd is at most its element's, and wherever it is lower, the vacancy costs less by as much.", "An element's sites are numbered in the order in which the structure lists them."], "values": {"formation_energy_with_its_atom_put_in_its_element_eV": 1.64, "the_same_with_no_atom_moved_eV": 1.73, "element_as": "fcc Pd (space group Fm-3m, ferromagnetic in r²SCAN, unlike the real metal; the moments lower that metal by about 10 meV per Pd atom)", "change_of_net_moment_muB": 0.0}, "structure": {"cell": {"a": 9.173, "b": 7.137, "c": 9.598}, "sites": [["Y", "4c", 0, 0.1212, 0.25], ["Y", "8e", 0.2975, 0, 0], ["Pd", "4c", 0, 0.5199, 0.25], ["Pd", "8f", 0, 0.1865, 0.548], ["Pd", "8g", 0.2221, 0.7806, 0.25]], "relaxed_in": "r²SCAN", "starting_structure": "a calculated one from the Open Quantum Materials Database"}, "ground_state": {"method": "r²SCAN", "program": "dft", "energy_above_hull_meV_per_atom": 0, "magnetic_order": "none"}, "notes_on_the_results": {"notes": ["Of the sites that DFT relaxed, the cheapest is Pd3.", "Relaxing moves the nearest atoms: 4 Pd by between 0.11 Å inwards and 0.06 Å outwards; 6 Y by between 0.10 Å inwards and 0.08 Å outwards.", "A learned potential (PET-OMat) gave DFT its first guesses, and found no other low minimum by pushing the atoms around this vacancy. Also relaxed: Pd2, 0.01 eV higher (its largest move is Y's 0.19 Å); Pd1, 0.32 eV higher (its largest move is Pd's 0.24 Å). Part of that comparison is only on the relaxation's coarser k-points."]}, "run_times": {"this_property": ["The learned potential PET-OMat, relaxations of a supercell with a vacancy (63 atoms, 3 defect positions): 28 s on 16 vCPUs (AMD EPYC).", "r²SCAN relaxation in a fixed cell, 4 runs (16 k-points, 4 steps): from 33 s (64 atoms) to 78 s (63 atoms) on 16 vCPUs, summing to 4.0 min.", "r²SCAN single point, 11 runs (63 atoms): from 27 s (16 k-points) to 3.0 min (16 k-points, spin-polarised) on 16 vCPUs, summing to 22 min.", "r²SCAN single point, 2 runs (16 atoms): 17 s (64 k-points) and 57 s (500 k-points) on 4 vCPUs (Intel Xeon 6975P-C).", "Together these used 7.1 vCPU-hours.", "Its runs, timed or not, include those on the perfect crystal, but not any shared ones behind its element's energy."]}}